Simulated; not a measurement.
{"formula": "BaSbS2F", "space_group": "P4/nmm", "property": "band gap", "method": {"name": "HSE06, without phonons or spin–orbit coupling, but for the values that name the coupling", "program": "dft", "known_error": "In our tests on 27 semiconductors to which it gave under 1 eV, HSE06 missed the measured gap by 0.2 eV on average."}, "notes": ["HSE06's band edges were sought on its k-mesh, at points where the ground state's bands lie at or near their edges, and where its own levels pointed to a narrower gap. So a place that symmetry doesn't fix is usually taken from those bands, and is only rough.", "The change that spin–orbit coupling makes to the gap is from HSE06 made self-consistent with it.", "In our tests on 16 gaps under 4 eV, HSE06 with the coupling was 0.2 eV narrower than measured on average, and it can be 1 eV narrower in an ionic crystal.", "Coordinates of k are in the reciprocal axes of the conventional cell."], "caution": "The crystal's structure or ground state is in some doubt; see the notes after the results.", "structure": {"origin_choice": 2, "cell": {"a": 4.101, "c": 14.302}, "sites": [["Ba", "2c", 0.25, 0.25, 0.1139], ["Sb", "2c", 0.25, 0.25, 0.6275], ["S", "2c", 0.25, 0.25, 0.3847], ["S", "2c", 0.25, 0.25, 0.7934], ["F", "2a", 0.75, 0.25, 0]], "relaxed_in": "r²SCAN", "starting_structure": "a calculated one from the Open Quantum Materials Database"}, "values": {"band_gap_eV": 0.7, "gap_type": "direct", "valence_top_at": "near k = (0.48, 0, 0)", "conduction_bottom_at": "near k = (0.48, 0, 0)", "least_direct_gap_eV": 0.7, "band_gap_with_spin_orbit_eV": 0.6, "least_direct_gap_with_spin_orbit_eV": 0.6}, "ground_state": {"method": "r²SCAN", "program": "dft", "energy_above_hull_meV_per_atom": 96, "band_gap_eV": 0.47, "band_gap_with_spin_orbit_eV": 0.39, "magnetic_order": "none"}, "notes_on_the_results": {"notes": ["The remaining notes are on the crystal's structure and ground state.", "The crystal lies 96 meV per atom above another structure of this formula, one built by analogy with a form of BaSbSe₂F, in space group P-1."]}, "run_times": {"this_property": ["HSE06 single point with band energies, 2 runs (10 atoms): 9 s (16 k-points, bands at 1 k-point) and 20 s (98 k-points, bands at 3 k-points) on 16 vCPUs (AMD EPYC).", "HSE06+SOC single point with band energies (10 atoms, 16 k-points, bands at 1 k-point): 34 s on 16 vCPUs (AMD EPYC).", "Together these used 17 vCPU-minutes."]}}